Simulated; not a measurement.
{"formula": "MnWO4", "space_group": "P2/c", "property": "the elastic constants, and the bulk, shear and Young's moduli", "method": {"name": "small strains, starting from the crystal as relaxed in PBEsol", "program": "our DFT code", "run_in": "PBEsol", "as_run": ["Our DFT code strained the relaxed crystal, in PBEsol."], "in_general": "The cell is strained slightly along each independent direction, its atoms are relaxed, and the elastic constants are read from the stresses, in the ground state's own method and magnetic order. The moduli are Hill's means for a dense polycrystal at 0 K. They say how a perfect crystal gives at first, and nothing of when it yields or breaks. Our DFT code, VASP or ABINIT gives the forces and stresses, and our own scripts fit the constants to them. Outside our DFT code they also relax the atoms, and they correct VASP's stress for its cutoff."}, "notes": ["Our DFT code strained the relaxed crystal, in PBEsol."], "structure": {"cell": {"a": 4.706, "b": 5.696, "c": 4.963, "beta": 91.07}, "sites": [["Mn", "2e", 0, 0.1745, 0.25], ["W", "2f", 0.5, 0.6773, 0.25], ["O", "4g", 0.2412, 0.1241, 0.5991], ["O", "4g", 0.283, 0.3929, 0.0636]], "relaxed_in": "PBEsol", "starting_structure": "a measured one from the Crystallography Open Database"}, "values": {"bulk_modulus_in_GPa": 135, "shear_modulus_in_GPa": 60, "Young's_modulus_in_GPa": 157}, "notes_on_the_results": {"notes": ["Elastic constants in GPa (atoms relaxed under strains of about 1%, x along a and y in the plane of a and b): C₁₁ = 193, C₁₂ = 89.8, C₁₃ = 104, C₂₂ = 188, C₂₃ = 97.6, C₃₃ = 273, C₄₄ = 69.1, C₅₅ = 72.7, C₆₆ = 46.3, C₁₅ = 9.2, C₂₅ = −2.0, C₃₅ = 16.0, C₄₆ = −7.5.", "A polycrystal, by Hill's mean: bulk modulus 135 GPa, shear modulus 60.1 GPa, Young's modulus 157 GPa, Poisson's ratio 0.31."]}, "run_times": {"this_calculation": ["Our DFT code, PBEsol relaxation in a fixed cell for the elastic constants, 9 runs (24 atoms, 72 k-points, spin-polarised): from 21 s (2 steps) to 97 s (6 steps) on 16 vCPUs, summing to 8.5 min."]}}